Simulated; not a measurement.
{"material": "amorphous SiO₂/largely crystalline HfO₂ with an oxide layer of 75% Ge and 25% Sc", "family": "dipole layers between amorphous silica and largely crystalline hafnia", "design": {"dopant": "Ge", "codopant": "Sc", "share": 25}, "added_cations_1e14_per_cm2": {"Ge": 5.44, "Sc": 1.81}, "method": "Learned potentials made this structure. NEP89 quenched the two films, and PET-MAD relaxed them, and then, with every mass set to 25 u, melted the middle of the stack at 5000 K, held it at 3200 K for 4.5 ps, cooled it to 1400 K in 9 ps and then to 100 K, and relaxed it. r²SCAN at 500 eV (PAW, Γ point, dipole correction) then relaxed it for up to 12 steps, towards 0.12 eV/Å. Atoms tagged 0 stayed where the potentials put them, and those tagged 2 moved as one body. The undoped stacks' and crystalline oxides' values were calculated beforehand in the DFT code, with the same PAW files. A threshold shift is the vacuum step of a blank, which is the same stack with a layer of HfO₂, less this stack's.", "check_against_measurements": "This method missed its check: for six elements, differences between mean shifts were 0.32 V off, where 0.25 was allowed and predicting no change gives 0.44. That supports a large change's direction, and not its size. The other quantities are unchecked. No measured shift was compared for Ge. Measured with Sc alone, in other stacks: −0.05 V for a whole film of its oxide, with fixed charge taken out (Adachi et al., ECS Transactions 11(4), 157, 2007).", "limits": "There is no silicon channel, gate metal or fixed charge, and the layer was put at the interface by hand. The potentials have no explicit long-range electrostatics. PET-MAD's energies favour large dipoles more than r²SCAN's do, so it probably exaggerates differences between layers. The slab's free faces can set its gap. The melt's height is fixed by an assumed volume for each oxide, which the added thickness mostly repeats.", "note": "This is one small glass. Its step scatters from glass to glass by 0.6 to 1.2 V, depending on the layer, so only the mean of many is a prediction. A state's shares are as the DFT code divides it among the atoms, and another division would give other shares.", "zero_of_the_shifts": "The blank only adds HfO₂ to HfO₂, which should shift nothing, yet its vacuum step lies 0.26 ± 0.05 V from that of the stack with no layer, for an unknown cause. So the zero of these shifts is unsure by about that much, and those from the blank were mostly more negative than the measured ones. This layer's mean shift is negative from the blank and positive from the stack with no layer, so the calculation doesn't show which way it moves a threshold.", "threshold_shift_of_all_cells_V": {"mean": -0.176, "standard_error": 0.079, "cells": 125, "mean_from_the_stack_with_no_layer": 0.093}, "r2SCAN": {"vacuum_step_hafnia_less_silica_eV": -1.114, "slab_gap_eV": 3.441, "highest_filled_state_shares": {"O": 0.95, "Si": 0.0, "Hf": 0.04, "Ge": 0.0, "Sc": 0.0}, "lowest_empty_state_shares": {"O": 0.53, "Si": 0.04, "Hf": 0.04, "Ge": 0.31, "Sc": 0.08}, "threshold_shift_V": -0.479, "largest_force_left_eV_per_angstrom": 0.1, "dopants": {"Ge": {"effective_coordination_number": 4.1, "oxygen_bond_angstrom": 1.76, "share_of_its_oxygens_on_Si": 0.1, "share_of_its_oxygens_on_Hf": 0.67}, "Sc": {"effective_coordination_number": 4.44, "oxygen_bond_angstrom": 2.068, "share_of_its_oxygens_on_Si": 0.2, "share_of_its_oxygens_on_Hf": 0.7}}, "Si_O_Si_bridges": 46, "oxygens_on_one_Si": 4, "O_O_bonds": 0}, "structure_from_the_learned_potentials": {"cell_angstrom": [10.5, 10.5, 29.0], "elements": "O O O Si O Si O Si O O O Si Si O Si O Si O O Si O O O Si Si O O O Si Si O Si O Si O Si O Si O Si O O Si O Si O O O O Si O O O O O O O O O O Si O Si O Si O O O O O Si O O O O O Hf O Hf Hf Hf Hf O O O O Hf O O Hf O O Hf O O Hf O O Hf O O O Hf O O O O Hf O Hf Hf O O O Hf O Hf O Hf O Hf O O Hf O O O O O O O O O O Hf Hf O Hf O Hf O O Hf O O Ge O Ge O O O O O O Ge O O Ge Sc Ge Ge O O O O Sc O", "tags": "00010110010111000001011011011100011010101001101101001010110000110101000111112111221121212222221222112111212122122211121211122221211211212212211211111111111111111111111", "positions_angstrom": [[5.747, 2.725, 7.599], [1.735, 3.892, 5.63], [0.318, 4.396, 7.777], [6.373, 2.968, 9.038], [6.294, 5.914, 7.459], [4.915, 3.614, 11.483], [1.245, 4.121, 10.41], [0.259, 4.372, 6.149], [9.318, 0.576, 5.369], [7.789, 5.485, 12.095], [5.131, 6.697, 5.363], [9.746, 8.743, 11.407], [0.532, 5.069, 9.259], [8.865, 3.302, 10.967], [8.843, 1.992, 6.029], [10.344, 5.91, 5.746], [7.461, 5.685, 8.561], [9.013, 8.357, 6.008], [1.593, 8.544, 7.733], [6.639, 9.052, 11.018], [6.5, 4.325, 5.408], [5.674, 8.933, 9.72], [0.488, 2.29, 12.145], [5.953, 2.95, 6.01], [1.544, 7.997, 9.261], [6.367, 7.724, 11.969], [3.918, 0.04, 8.595], [9.609, 5.526, 9.985], [9.116, 4.844, 11.374], [4.241, 8.95, 8.948], [9.634, 3.344, 5.539], [9.035, 6.769, 6.21], [1.346, 0.962, 8.401], [1.053, 3.857, 12.041], [7.875, 1.001, 15.256], [6.416, 5.857, 5.83], [0.321, 8.543, 10.185], [2.049, 9.017, 6.25], [6.954, 1.665, 9.83], [10.226, 0.905, 8.432], [6.891, 6.409, 9.881], [4.352, 7.884, 7.702], [3.193, 3.701, 6.358], [1.433, 6.392, 9.119], [6.449, 6.187, 11.413], [0.735, 9.336, 5.393], [3.007, 8.398, 9.872], [5.215, 5.22, 11.738], [9.304, 1.963, 7.598], [6.957, 1.393, 11.442], [8.743, 6.346, 7.783], [9.842, 10.011, 7.705], [10.278, 4.812, 12.465], [4.4, 3.028, 5.445], [8.253, 9.184, 10.796], [3.531, 5.275, 6.839], [5.153, 3.558, 9.885], [3.594, 2.822, 11.829], [7.236, 1.981, 5.694], [2.794, 10.474, 6.358], [9.833, 9.723, 6.105], [7.792, 6.409, 5.255], [9.628, 1.908, 11.327], [8.404, 1.183, 12.117], [3.943, 6.858, 6.466], [9.891, 1.046, 9.998], [7.516, 4.09, 8.878], [9.503, 7.451, 12.304], [2.828, 7.73, 5.652], [3.059, 2.506, 7.481], [2.815, 0.906, 7.71], [6.122, 10.488, 11.695], [2.148, 7.913, 20.082], [4.614, 4.216, 14.113], [9.136, 8.138, 20.126], [9.224, 9.467, 16.701], [0.471, 5.603, 23.314], [5.601, 5.499, 19.632], [5.835, 4.036, 18.276], [0.571, 1.391, 19.59], [2.222, 8.268, 22.21], [7.47, 5.604, 23.314], [3.971, 3.061, 18.212], [0.064, 7.528, 18.054], [7.471, 6.856, 21.731], [5.488, 0.328, 19.669], [9.22, 8.267, 22.213], [1.094, 2.107, 17.839], [7.468, 4.132, 21.927], [5.717, 3.016, 22.216], [0.469, 9.382, 21.927], [9.219, 4.456, 23.742], [7.472, 0.351, 23.32], [7.468, 1.605, 21.739], [6.051, 2.542, 12.162], [0.47, 0.35, 23.321], [5.725, 9.704, 23.742], [2.22, 4.454, 23.744], [3.86, 1.556, 19.563], [2.149, 2.799, 20.101], [7.473, 9.385, 21.923], [4.647, 10.294, 14.118], [7.527, 6.505, 19.676], [9.277, 5.595, 19.925], [5.715, 1.648, 23.693], [7.753, 10.082, 18.864], [2.218, 6.896, 23.682], [9.249, 5.965, 17.246], [5.72, 6.899, 23.684], [3.969, 5.604, 23.312], [2.034, 3.817, 17.89], [3.967, 4.13, 21.924], [9.218, 9.702, 23.745], [9.222, 1.646, 23.693], [0.571, 6.381, 19.64], [0.15, 10.044, 18.84], [5.573, 9.331, 18.373], [2.218, 1.644, 23.695], [8.278, 7.014, 13.885], [5.718, 4.458, 23.739], [3.742, 0.495, 15.603], [2.46, 5.461, 19.242], [5.804, 2.794, 20.071], [2.218, 3.013, 22.219], [0.47, 6.855, 21.729], [3.97, 6.856, 21.729], [2.223, 9.702, 23.74], [7.012, 2.303, 17.779], [9.222, 6.897, 23.686], [3.739, 0.034, 17.689], [10.404, 9.871, 12.446], [0.47, 1.604, 21.737], [3.937, 8.059, 18.176], [5.821, 8.011, 20.005], [9.218, 3.016, 22.218], [3.964, 6.738, 19.643], [3.967, 1.605, 21.737], [5.723, 8.268, 22.21], [2.363, 4.061, 15.969], [3.972, 0.351, 23.32], [3.975, 9.384, 21.926], [9.205, 2.202, 19.963], [7.379, 1.392, 19.613], [0.47, 4.13, 21.927], [2.98, 1.866, 14.267], [1.444, 10.11, 13.218], [5.11, 1.912, 15.905], [3.008, 3.622, 14.442], [2.058, 4.345, 13.173], [6.497, 6.282, 14.415], [2.609, 10.421, 12.028], [7.948, 8.862, 14.314], [6.24, 9.625, 16.539], [2.35, 0.23, 19.872], [6.813, 2.137, 15.986], [7.977, 7.535, 17.98], [1.832, 9.998, 14.861], [9.208, 8.963, 18.45], [4.141, 0.981, 12.633], [7.811, 9.799, 15.76], [5.811, 4.914, 15.188], [7.153, 3.744, 15.379], [5.11, 5.136, 16.762], [7.635, 5.018, 18.05], [0.316, 4.944, 17.945], [2.124, 9.297, 18.569], [9.293, 6.241, 15.338]]}, "structure_after_r2SCAN": {"cell_angstrom": [10.5, 10.5, 29.0], "elements": "O O O Si O Si O Si O O O Si Si O Si O Si O O Si O O O Si Si O O O Si Si O Si O Si O Si O Si O Si O O Si O Si O O O O Si O O O O O O O O O O Si O Si O Si O O O O O Si O O O O O Hf O Hf Hf Hf Hf O O O O Hf O O Hf O O Hf O O Hf O O Hf O O O Hf O O O O Hf O Hf Hf O O O Hf O Hf O Hf O Hf O O Hf O O O O O O O O O O Hf Hf O Hf O Hf O O Hf O O Ge O Ge O O O O O O Ge O O Ge Sc Ge Ge O O O O Sc O", "tags": "00010110010111000001011011011100011010101001101101001010110000110101000111112111221121212222221222112111212122122211121211122221211211212212211211111111111111111111111", "positions_angstrom": [[5.747, 2.725, 7.599], [1.735, 3.892, 5.63], [0.318, 4.396, 7.777], [6.365, 2.973, 9.041], [6.294, 5.914, 7.459], [4.866, 3.606, 11.47], [1.233, 4.119, 10.412], [0.259, 4.372, 6.149], [9.318, 0.576, 5.369], [7.761, 5.451, 12.069], [5.131, 6.697, 5.363], [9.716, 8.715, 11.399], [0.529, 5.068, 9.262], [8.854, 3.294, 10.946], [8.843, 1.992, 6.029], [10.344, 5.91, 5.746], [7.461, 5.685, 8.561], [9.013, 8.357, 6.008], [1.593, 8.544, 7.733], [6.62, 9.034, 11.012], [6.5, 4.325, 5.408], [5.664, 8.919, 9.71], [0.458, 2.274, 12.14], [5.953, 2.95, 6.01], [1.533, 7.998, 9.263], [6.34, 7.708, 11.956], [3.918, 0.04, 8.595], [9.6, 5.52, 9.974], [9.103, 4.834, 11.361], [4.232, 8.949, 8.944], [9.634, 3.344, 5.539], [9.035, 6.769, 6.21], [1.346, 0.962, 8.401], [1.033, 3.836, 12.041], [7.803, 0.969, 15.254], [6.416, 5.857, 5.83], [0.301, 8.536, 10.179], [2.049, 9.017, 6.25], [6.924, 1.659, 9.827], [10.226, 0.905, 8.432], [6.878, 6.4, 9.877], [4.352, 7.884, 7.702], [3.193, 3.701, 6.358], [1.428, 6.392, 9.119], [6.423, 6.169, 11.408], [0.735, 9.336, 5.393], [2.996, 8.402, 9.869], [5.183, 5.208, 11.727], [9.304, 1.963, 7.598], [6.918, 1.375, 11.437], [8.743, 6.346, 7.783], [9.842, 10.011, 7.705], [10.254, 4.791, 12.46], [4.4, 3.028, 5.445], [8.232, 9.165, 10.782], [3.531, 5.275, 6.839], [5.142, 3.566, 9.876], [3.537, 2.812, 11.777], [7.236, 1.981, 5.694], [2.794, 10.474, 6.358], [9.833, 9.723, 6.105], [7.792, 6.409, 5.255], [9.599, 1.899, 11.32], [8.37, 1.181, 12.104], [3.943, 6.858, 6.466], [9.879, 1.033, 9.994], [7.516, 4.09, 8.878], [9.467, 7.411, 12.276], [2.828, 7.73, 5.652], [3.059, 2.506, 7.481], [2.815, 0.906, 7.71], [6.101, 10.464, 11.687], [2.04, 7.932, 20.083], [4.563, 4.181, 14.077], [9.031, 8.151, 20.128], [9.131, 9.467, 16.705], [0.365, 5.613, 23.318], [5.48, 5.522, 19.594], [5.742, 4.046, 18.262], [0.46, 1.406, 19.593], [2.116, 8.278, 22.213], [7.364, 5.614, 23.318], [3.872, 3.079, 18.217], [-0.046, 7.54, 18.057], [7.366, 6.866, 21.734], [5.392, 0.344, 19.672], [9.114, 8.277, 22.216], [0.954, 2.143, 17.841], [7.363, 4.142, 21.93], [5.612, 3.026, 22.22], [0.364, 9.392, 21.93], [9.113, 4.466, 23.745], [7.366, 0.362, 23.324], [7.362, 1.616, 21.742], [5.995, 2.517, 12.146], [0.364, 0.361, 23.324], [5.619, 9.714, 23.746], [2.114, 4.464, 23.748], [3.765, 1.568, 19.563], [2.041, 2.816, 20.09], [7.367, 9.395, 21.927], [4.588, 10.294, 14.104], [7.421, 6.515, 19.68], [9.175, 5.612, 19.91], [5.609, 1.658, 23.696], [7.654, 10.101, 18.863], [2.113, 6.906, 23.686], [9.152, 5.973, 17.257], [5.614, 6.909, 23.688], [3.863, 5.614, 23.316], [1.933, 3.831, 17.915], [3.861, 4.141, 21.928], [9.112, 9.713, 23.748], [9.116, 1.656, 23.696], [0.469, 6.403, 19.645], [0.045, 10.06, 18.845], [5.476, 9.346, 18.38], [2.112, 1.654, 23.699], [8.243, 6.991, 13.876], [5.612, 4.468, 23.742], [3.704, 0.49, 15.61], [2.368, 5.478, 19.256], [5.714, 2.813, 20.066], [2.112, 3.024, 22.223], [0.364, 6.865, 21.733], [3.865, 6.866, 21.733], [2.117, 9.712, 23.743], [6.944, 2.319, 17.772], [9.117, 6.907, 23.69], [3.655, 0.06, 17.696], [10.354, 9.836, 12.456], [0.364, 1.614, 21.741], [3.834, 8.081, 18.18], [5.714, 8.032, 20.01], [9.112, 3.026, 22.222], [3.858, 6.762, 19.653], [3.861, 1.615, 21.741], [5.617, 8.278, 22.214], [2.307, 4.081, 15.99], [3.866, 0.361, 23.324], [3.869, 9.394, 21.93], [9.102, 2.216, 19.971], [7.281, 1.409, 19.619], [0.364, 4.141, 21.931], [2.946, 1.872, 14.28], [1.383, 10.112, 13.237], [5.057, 1.914, 15.913], [2.958, 3.626, 14.475], [2.021, 4.324, 13.185], [6.469, 6.225, 14.34], [2.547, 10.402, 12.048], [7.87, 8.823, 14.319], [6.139, 9.609, 16.532], [2.246, 0.254, 19.872], [6.767, 2.126, 15.985], [7.872, 7.542, 17.984], [1.764, 10.036, 14.88], [9.105, 8.979, 18.454], [4.079, 0.99, 12.637], [7.718, 9.771, 15.76], [5.782, 4.87, 15.132], [7.123, 3.702, 15.309], [5.072, 5.097, 16.694], [7.539, 5.025, 18.053], [0.236, 4.98, 17.946], [2.026, 9.32, 18.571], [9.24, 6.251, 15.342]]}, "run_times": ["melt and quench of 2 cells with the learned potential PET-MAD, 64 runs (167 atoms): 2,068 to 11,118 s each on 4 vCPUs (AMD EPYC, Intel Xeon).", "r²SCAN relaxation, 128 runs (167 atoms): 99 to 1,210 s each on 16 vCPUs (AMD EPYC, Intel Xeon).", "HSE06 single point, 4 runs (167 atoms): 429 to 736 s each on 16 vCPUs (AMD EPYC)."]}